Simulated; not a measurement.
{"material": "ZrO2 with La on 6.25% of the cation sites and compensating vacancies on 1.56% of the O sites, as a (001) film at -2% biaxial strain", "series": ["Fluorite oxides with 2 La on cation sites and 1 anion vacancy, in a cell of 32 formula units, as a (001) film at -2% strain: the host changes", "ZrO2 with 2 X on cation sites and 1 anion vacancy, in a cell of 32 formula units, as a (001) film at -2% strain: the element X changes", "ZrO2 with 2 La on cation sites and 1 anion vacancy, in a cell of 32 formula units, as a (001) film: the strain changes", "ZrO2 with 2n La on cation sites and n anion vacancies, in a cell of 32 formula units, as a (001) film at -2% strain: the number n changes"], "method": "Plane-wave PAW DFT in our DFT code, with static nuclei, in a neutral periodic cell of 32 formula units, Zr30La2O63. Structures were searched with the learned potential PET-MAD, which also proposed the steps, and relaxed on r²SCAN+rVV10's forces at the k-point (¼, ¼, ¼). Values in r²SCAN, PBEsol and LDA are each relaxed again in that functional, on its own lattice, and HSE06's are single points on the r²SCAN+rVV10 structures. Energies, gaps and charges are taken on four k-points that include Γ, after a search for lower electronic states, which also tries spin in the main method, and in the others if the gap is narrow. A gap is between the last filled and the first empty level there, a defect's included. The smooth cutoff is centred at 570 eV, or 510 eV in HSE06. The film is a bulk cell with no surfaces, whose plane is held at this strain from the same composition's stress-free polar phase (positive is tensile). It can stretch and shear out of that plane. The polar phase's long axis is a, its polar and spacer layers alternate along b, and its polar axis is c. Space groups are those of the pure oxides. The starting state was tested for a plateau by relaxing its atoms further, towards 0.001 eV/Å, and then its cell if they moved, and any fall of over 0.5 meV per formula unit was kept. The reversed states and any minimum on a route weren't tested so. The cations are in one fixed quasi-random arrangement. Coordinations are Hoppe's effective ones, with their weighted bond lengths. The dopants' and vacancies' sites aren't searched again in the reversed state, so it can differ in energy. Uniform reversal is a climbing elastic band on which the rows of anions along c are held in step, as is the ions' net shift along a and b. The atoms are otherwise free. A barrier is its top over the starting state. That top wasn't tested for a second unstable direction, so a lower way may lie beside it. The polarisation is half the charge that a reversal moves along c, by Berry phases. Those phases, and the images' and the reversed state's energies, are at (¼, ¼, ¼). The steepest slope is the field along c at which the band's own path would run downhill throughout. Nothing is relaxed in a field, so it only estimates the intrinsic coercive field. Real films switch by nuclei and moving walls, at lower fields. The free path holds no atoms, and its barrier depends on the cell's size. It was searched with PET-MAD, on which its way between the saddles rests. The other methods have only the saddle that is highest in the main one.", "known_errors": ["The checks against measurements give mean differences, for r²SCAN+rVV10 unless another method is named. Our marks were set beforehand. A value's is in brackets, and changes between compositions or stresses have to be within 50% of their size, with 80% going the right way.", "The polarisation by the tetragonal route, against spontaneous ones inferred from Y-doped HfO2 films: 12% off on 3 values (mark 20%). This met our marks.", "That polarisation, against √3 times the remanent one of (111) HfO2 films with Ce, Y or Zr: 2.1 times as large on 5 values (mark 20%); the changes are 46% off; 2 of 2 go the right way. This missed our marks. A remanent value counts only the part of a film that is polar and switches.", "The steepest slope of a uniform reversal's energy against its polarisation, on the route where it's least, against the coercive fields along c of (111) HfO2 films with Ce, Y or Zr: 7.7 times as large on 5 values (mark 50%). This missed our marks. Films switch by nuclei and moving walls.", "Barriers have no measured values. Other dopants weren't checked, nor the effects of vacancies or strain.", "VASP's r²SCAN+rVV10 differs by 4% on 22 barriers (of 74 meV per formula unit on average).", "In undoped crystals, on 24 barriers (of 106 meV per formula unit on average), the differences from the RPA are 5% for r²SCAN+rVV10, 7% for r²SCAN, 5% for PBEsol, 9% for LDA and 12% for HSE06.", "The free path is searched twice, the second time harder, and the lower sound one is kept. ", "Our DFT code warns that the Berry phases' mesh is coarse, but 2×2×4 k-points changed 15 polarisations by 0.3% at most.", "Another quasi-random arrangement of the dopants changed 48 uniform barriers by 11% on average, and 37 meV per formula unit at most."], "starting_state": {"r²SCAN+rVV10": {"a_b_c_A": [5.194, 4.985, 5.2], "angles_deg": [89.8, 90.0, 90.0], "volume_per_cation_site_A3": 33.66, "by_element": {"La": {"coordination": 6.5, "bond_A": 2.386, "bader_charge_e": 2.13}, "Zr": {"coordination": 6.6, "bond_A": 2.13, "bader_charge_e": 2.68}, "O": {"coordination": 3.3, "bond_A": 2.133, "bader_charge_e": -1.34}}, "mean_anion_shifts_from_fluorite_A": {"tetragonal_along_a": 0.34, "polar_along_c": 0.295, "antipolar_along_c": 0.293}, "mean_stress_in_the_plane_GPa": -8.6}, "gap_eV": {"r²SCAN+rVV10": 3.93, "HSE06": 5.0}}, "uniform_reversal": {"by the tetragonal structure": {"motion": "The threefold oxygens go back through their fluorite sites, and the same layers end polar.", "no_band_to_a_reversed_state": "In r²SCAN+rVV10 the reversed state relaxed to a structure nearer to the tetragonal phase. It ended 0.33 Å rms from the pure tetragonal phase, with 4 atoms over 0.7 Å from its sites, and 19% of the way to the antipolar phase.", "r²SCAN+rVV10": {"tetragonal_minimum": "a distorted one, in which only 57% of the Hf and Zr that could have eight bonds keep them", "anions'_mean_travel_against_the_cations_A": 0.27, "effective_charge_of_an_anion_over_that_travel_e": -2.05, "images": {"charge_switched_uC_per_cm2": [0.0, 6.5, 13.6, 24.7, 32.7, 42.7, 51.9], "energy_meV_per_formula_unit": [0.0, 12.0, 31.5, 36.6, 33.0, 14.8, 3.1], "largest_force_left_eV_per_A": 0.05}}, "top": {"r²SCAN+rVV10": {"a_b_c_A": [5.194, 4.985, 5.214], "angles_deg": [89.8, 89.5, 90.0], "volume_per_cation_site_A3": 33.75, "by_element": {"La": {"coordination": 7.6, "bond_A": 2.425, "bader_charge_e": 2.15}, "Zr": {"coordination": 6.4, "bond_A": 2.122, "bader_charge_e": 2.68}, "O": {"coordination": 3.2, "bond_A": 2.13, "bader_charge_e": -1.35}}, "mean_anion_shifts_from_fluorite_A": {"tetragonal_along_a": 0.271, "polar_along_c": 0.161, "antipolar_along_c": 0.14}, "mean_stress_in_the_plane_GPa": -9.6}, "gap_eV": {"r²SCAN+rVV10": 4.23, "HSE06": 5.36}}}, "with the layers changing roles": {"motion": "The spacer layers turn polar as the polar ones turn into spacers. Halfway is the Pbcn structure, or the tetragonal one where the antipolar shift vanishes.", "no_band_to_a_reversed_state": "In r²SCAN+rVV10 the reversed state relaxed to a structure nearer to the tetragonal phase. It ended 0.33 Å rms from the pure tetragonal phase, with 4 atoms over 0.7 Å from its sites, and 19% of the way to the antipolar phase."}, "across the cation planes": {"motion": "The threefold oxygens go on through a plane of cations, by the Pbcm structure. That moves charge the opposite way to the other two routes.", "barrier_meV_per_formula_unit": {"r²SCAN+rVV10": 115.6, "r²SCAN": 122.9, "PBEsol": 118.1, "LDA": 121.6, "HSE06": 138.8}, "polarisation_uC_per_cm2": {"r²SCAN+rVV10": 63.5, "r²SCAN": 64.7, "PBEsol": 64.7, "LDA": 65.9}, "steepest_slope_as_a_field_there_and_back_MV_per_cm": {"r²SCAN+rVV10": [15.3, 13.3], "r²SCAN": [15.5, 13.7], "PBEsol": [15.5, 13.8], "LDA": [16.5, 14.5]}, "reversed_state's_energy_meV_per_formula_unit": {"r²SCAN+rVV10": 4.9, "r²SCAN": 4.9, "PBEsol": 4.1, "LDA": 4.1}, "r²SCAN+rVV10": {"anions'_mean_travel_against_the_cations_A": 0.688, "effective_charge_of_an_anion_over_that_travel_e": -1.97, "images": {"charge_switched_uC_per_cm2": [0.0, 7.9, 17.8, 29.9, 45.3, 62.3, 79.4, 94.7, 108.2, 119.2, 127.0], "energy_meV_per_formula_unit": [0.0, 7.8, 36.7, 71.2, 102.2, 115.6, 103.5, 72.8, 35.7, 11.4, 4.9], "largest_force_left_eV_per_A": 0.07}}, "top": {"r²SCAN+rVV10": {"a_b_c_A": [5.194, 4.985, 5.156], "angles_deg": [90.8, 90.0, 90.0], "volume_per_cation_site_A3": 33.37, "by_element": {"La": {"coordination": 6.3, "bond_A": 2.396, "bader_charge_e": 2.12}, "Zr": {"coordination": 6.0, "bond_A": 2.111, "bader_charge_e": 2.67}, "O": {"coordination": 3.0, "bond_A": 2.107, "bader_charge_e": -1.34}}, "mean_anion_shifts_from_fluorite_A": {"tetragonal_along_a": 0.358, "polar_along_c": 0.628, "antipolar_along_c": 0.626}, "mean_stress_in_the_plane_GPa": -6.8}, "gap_eV": {"r²SCAN+rVV10": 3.77, "HSE06": 4.85}}}}, "lowest_free_path_found": {"search": "PET-MAD relaxed 2 paths, towards 1 reversed state. The one that was kept, by its r²SCAN+rVV10 top, began as the route across the cation planes, taken by single rows of oxygen. It has 9 high summits in PET-MAD, of which r²SCAN+rVV10 refined 1.", "barrier_meV_per_formula_unit": {"r²SCAN+rVV10": 25.6, "r²SCAN": 30.5, "PBEsol": 28.2, "LDA": 27.4, "HSE06": 36.9}, "PET-MAD": {"deepest_well_on_the_way_under_both_polar_states_meV_per_formula_unit": 22}, "r²SCAN+rVV10": {"barrier_eV_per_cell": 0.82, "barrier_over_the_lowest_uniform_one": 0.22, "rows_of_oxygen_at_the_top": {"under a fifth of the way": 4, "on their way": 4, "over four fifths of the way": 0}}, "top": {"r²SCAN+rVV10": {"a_b_c_A": [5.194, 4.985, 5.182], "angles_deg": [90.1, 90.0, 90.0], "volume_per_cation_site_A3": 33.54, "by_element": {"La": {"coordination": 6.2, "bond_A": 2.388, "bader_charge_e": 2.13}, "Zr": {"coordination": 6.5, "bond_A": 2.13, "bader_charge_e": 2.67}, "O": {"coordination": 3.2, "bond_A": 2.13, "bader_charge_e": -1.34}}, "mean_anion_shifts_from_fluorite_A": {"tetragonal_along_a": 0.352, "polar_along_c": 0.489, "antipolar_along_c": 0.494}, "mean_stress_in_the_plane_GPa": -6.7}, "gap_eV": {"r²SCAN+rVV10": 4.04, "HSE06": 5.12}}}, "changes": {"from": "ZrO2 with La on 6.25% of the cation sites and compensating vacancies on 1.56% of the O sites, as a (001) film at 0% biaxial strain", "the barrier to uniform reversal across the cation planes, in meV per formula unit": {"r²SCAN+rVV10": -10.7, "r²SCAN": -14.8, "PBEsol": -11.0, "LDA": -5.3, "HSE06": -16.9, "methods_agree_on_the_sign": "yes"}, "the barrier on the lowest free path found, in meV per formula unit": {"r²SCAN+rVV10": -0.5, "r²SCAN": 5.6, "LDA": 8.2, "HSE06": 12.7, "methods_agree_on_the_sign": "too close to tell among these, but there is no value in PBEsol", "note": "The other case's record lists a doubt on this. The two paths lead to different reversed states, by different routes, which the methods can rank differently."}, "the polarisation that reverses across the cation planes, in μC/cm²": {"r²SCAN+rVV10": -2.0, "r²SCAN": -2.3, "PBEsol": -1.2, "LDA": 0.0, "methods_agree_on_the_sign": "too close to tell"}}, "r²SCAN+rVV10_structure_at_the_top_across_the_cation_planes": {"cell_A": [[10.388, 0.0, 0.0], [0.0, 9.97, 0.0], [0.003, -0.138, 10.312]], "fractional_positions": {"La": "0.0036 0.9991 0.9810; 0.2505 0.4852 0.2243", "Zr": "0.0142 0.0101 0.4823; 0.9806 0.2427 0.2461; 0.9808 0.2434 0.7258; 0.0121 0.5205 0.9668; 0.0178 0.5134 0.4741; 0.9908 0.7307 0.2231; 0.9826 0.7364 0.7286; 0.2360 0.0147 0.2272; 0.2326 0.0114 0.7279; 0.2566 0.2329 0.9753; 0.2631 0.2369 0.4921; 0.2354 0.5093 0.7217; 0.2658 0.7411 0.9713; 0.2637 0.7421 0.4791; 0.5157 0.0112 0.9741; 0.5159 0.0120 0.4673; 0.4954 0.2404 0.2301; 0.4893 0.2304 0.7204; 0.5111 0.5204 0.9910; 0.5126 0.5162 0.4758; 0.4867 0.7450 0.2379; 0.4846 0.7421 0.7367; 0.7383 0.0124 0.2296; 0.7345 0.0130 0.7277; 0.7635 0.2402 0.9789; 0.7679 0.2465 0.4811; 0.7350 0.5155 0.2353; 0.7286 0.5108 0.7144; 0.7633 0.7344 0.9765; 0.7655 0.7405 0.4862", "O": "0.1324 0.1793 0.1151; 0.1292 0.1549 0.3563; 0.1197 0.1471 0.6045; 0.1258 0.1559 0.8443; 0.0422 0.4294 0.2580; 0.1960 0.4258 0.4816; 0.0535 0.4281 0.7215; 0.1881 0.4201 0.9580; 0.1271 0.6466 0.1007; 0.1225 0.6605 0.3592; 0.1255 0.6502 0.6052; 0.1283 0.6497 0.8489; 0.0571 0.9236 0.2219; 0.1964 0.9304 0.4820; 0.0557 0.9228 0.7269; 0.2162 0.9321 0.9799; 0.3773 0.1051 0.1064; 0.3722 0.1115 0.3509; 0.3783 0.0972 0.6010; 0.3768 0.1134 0.8543; 0.4276 0.3381 0.4256; 0.3090 0.3221 0.6974; 0.4104 0.3490 0.0527; 0.3804 0.6284 0.1006; 0.3802 0.6134 0.3569; 0.3749 0.6069 0.6025; 0.3752 0.5918 0.8521; 0.3088 0.8351 0.2412; 0.4455 0.8309 0.4759; 0.3033 0.8259 0.7339; 0.4532 0.8248 0.9540; 0.6237 0.1504 0.1054; 0.6276 0.1555 0.3541; 0.6236 0.1469 0.5981; 0.6187 0.1577 0.8562; 0.5491 0.4379 0.2345; 0.6927 0.4335 0.4825; 0.5478 0.4188 0.7008; 0.6774 0.4171 0.9882; 0.6246 0.6556 0.1037; 0.6282 0.6562 0.3548; 0.6217 0.6589 0.6034; 0.6225 0.6399 0.8513; 0.5548 0.9325 0.2316; 0.6958 0.9258 0.4652; 0.5530 0.9314 0.7346; 0.7037 0.9304 0.9729; 0.8657 0.1259 0.1139; 0.8768 0.0968 0.3565; 0.8726 0.0989 0.6015; 0.8620 0.1163 0.8442; 0.7985 0.3311 0.2619; 0.9492 0.3228 0.4820; 0.7986 0.3264 0.7042; 0.9357 0.3360 0.9638; 0.8721 0.5897 0.1064; 0.8733 0.6137 0.3568; 0.8747 0.5996 0.6034; 0.8641 0.5888 0.8475; 0.8135 0.8314 0.2051; 0.9433 0.8281 0.5007; 0.8015 0.8263 0.7326; 0.9514 0.7831 0.9657"}}, "run_times": ["tighter r²SCAN+rVV10 relaxations of the phases in our DFT code, 6 runs (95 atoms): 55 to 87 s each on 8 vCPUs (AMD EPYC, AMD EPYC 9755).", "one route's r²SCAN+rVV10 relaxations and elastic bands in our DFT code, with starts and steps from PET-MAD, 3 runs (95 atoms): 856 to 1,620 s each on 4 vCPUs (AMD EPYC).", "a search for paths with PET-MAD, and its r²SCAN+rVV10 saddles in our DFT code (95 atoms): 492 s on 8 vCPUs (AMD EPYC).", "a search for paths with PET-MAD, and its r²SCAN+rVV10 saddles in our DFT code (95 atoms): 508 s on 16 vCPUs (AMD EPYC).", "r²SCAN+rVV10 single points in our DFT code, with a search for lower electronic states and Bader charges (95 atoms): 486 s on 16 vCPUs (AMD EPYC).", "the phases, bands and saddle relaxed again in r²SCAN, in our DFT code, with steps from PET-MAD (95 atoms): 851 s on 8 vCPUs (AMD EPYC 9755).", "tighter r²SCAN relaxations of the phases in our DFT code (95 atoms): 379 s on 8 vCPUs (Intel Xeon 6975P-C).", "r²SCAN single points in our DFT code, with a search for lower electronic states (95 atoms): 648 s on 8 vCPUs (AMD EPYC 9755).", "the phases, bands and saddle relaxed again in PBEsol, in our DFT code, with steps from PET-MAD (95 atoms): 824 s on 8 vCPUs (AMD EPYC 9755).", "tighter PBEsol relaxations of the phases in our DFT code (95 atoms): 213 s on 8 vCPUs (Intel Xeon 6975P-C).", "PBEsol single points in our DFT code, with a search for lower electronic states (95 atoms): 195 s on 8 vCPUs (Intel Xeon 6975P-C).", "the phases, bands and saddle relaxed again in LDA, in our DFT code, with steps from PET-MAD (95 atoms): 775 s on 8 vCPUs (AMD EPYC 9755).", "tighter LDA relaxations of the phases in our DFT code (95 atoms): 185 s on 8 vCPUs (AMD EPYC 9755).", "LDA single points in our DFT code, with a search for lower electronic states (95 atoms): 130 s on 8 vCPUs (AMD EPYC 9755).", "HSE06 single points in our DFT code, with a search for lower electronic states (95 atoms): 55 s on one H100.", "r²SCAN+rVV10 single points in our DFT code, with a search for lower electronic states and Berry phases (95 atoms): 597 s on 8 vCPUs (AMD EPYC).", "r²SCAN single points in our DFT code, with a search for lower electronic states and Berry phases (95 atoms): 555 s on 8 vCPUs (Intel Xeon 6975P-C).", "PBEsol single points in our DFT code, with a search for lower electronic states and Berry phases (95 atoms): 177 s on 8 vCPUs (AMD EPYC 9755).", "LDA single points in our DFT code, with a search for lower electronic states and Berry phases (95 atoms): 129 s on 8 vCPUs (AMD EPYC 9755)."]}